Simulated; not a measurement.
{"formula": "Cs2SnTeSe2", "space_group": "C2/m", "property": "orbital make-up of the electronic states", "method": {"name": "r²SCAN+rVV10, with Löwdin's projections of the states", "program": "our DFT code", "known_error": "In our tests on 61 crystals, our DFT code and VASP agreed within 0.05 eV on a centre and 1 point on a share nine times in ten, but another choice of orbitals often changes a share by 10 to 60% of itself, and typically moves a centre by 0.1 eV, or by 0.3 for an early metal's d and 0.7 for a metal's p."}, "notes": ["Our DFT code projects the states on free atoms' orbitals, made orthogonal by Löwdin's method, and our own script averages over energy, so counts and shares are approximate.", "A shell's centre is the mean energy of the middle 80% of its filled states, over all its element's atoms, and its marks are the means around their 10% and 90% points. Its count includes its share of the bonds, so a formally empty shell has one too.", "Energies are from the valence-band top, and states are counted down to −17 eV. A shell may have gaps between its marks, so its centre is a mean and needn't be a level. Weight in a distant band can pull a mark far out, and the centre too.", "The shares of the highest filled and the lowest empty state are means over any states that are degenerate with them. Those within 0.3 eV can differ, since a flatter band nearby can outweigh that state.", "The rest of the states lies in shells that aren't named, such as most elements' outer s, or in no orbital, as between the atoms. Most metals' empty p shells aren't projected on, so their neighbours' counts and shares take in part of that weight.", "The empty d shell of Cs isn't projected on, so the other atoms' shares take in part of that weight.", "These states are calculated without spin–orbit coupling, which would split Cs 5p, Se 4p, Sn 5p and Te 5p.", "The remaining notes are on the crystal's structure and ground state.", "The gap in r²SCAN+rVV10 is typically 20 to 30% too narrow, by our tests."], "caution": "The crystal's structure or ground state is in some doubt; see the notes after the results.", "structure": {"cell": {"a": 15.171, "b": 7.649, "c": 10.713, "beta": 124.66}, "sites": [["Cs", "4i", 0.0955, 0, 0.3571], ["Cs", "4i", 0.3215, 0, 0.1978], ["Sn", "4i", 0.3814, 0, 0.8136], ["Te", "4i", 0.188, 0, 0.7678], ["Se", "4g", 0, 0.2486, 0], ["Se", "4i", 0.3875, 0, 0.5877]], "relaxed_in": "r²SCAN+rVV10", "starting_structure": "a calculated one, made by putting other elements into a structure from the Materials Project or the Crystallography Open Database and relaxing it with the learned potential PET-OMat"}, "values": {"filled_shells": {"Cs 5p": {"electrons_per_atom": 6.0, "centre_eV": -7.88, "lower_mark_eV": -8.0, "upper_mark_eV": -7.8}, "Sn 5s": {"electrons_per_atom": 1.3, "centre_eV": -7.56, "lower_mark_eV": -12.8, "upper_mark_eV": -5.9}, "Sn 5p": {"electrons_per_atom": 2.1, "centre_eV": null, "lower_mark_eV": null, "upper_mark_eV": -1.9}, "Te 5s": {"electrons_per_atom": 1.8, "centre_eV": -9.69, "lower_mark_eV": -10.1, "upper_mark_eV": -6.1}, "Te 5p": {"electrons_per_atom": 4.8, "centre_eV": -0.77, "lower_mark_eV": -3.2, "upper_mark_eV": -0.2}, "Se 4p": {"electrons_per_atom": 4.8, "centre_eV": -1.47, "lower_mark_eV": -4.2, "upper_mark_eV": -0.4}}, "shares_within_0.3_eV_of_the_valence_band_top_percent": {"Te 5p": 72, "Se 4p": 24, "the rest": 4}, "shares_within_0.3_eV_of_the_conduction_band_bottom_percent": {"Se 4p": 37, "Sn 5s": 31, "Te 5p": 15, "Sn 5p": 4, "Te 5s": 1, "the rest": 12}, "shares_of_the_highest_filled_state_percent": {"Te 5p": 72, "Se 4p": 26, "the rest": 3}, "shares_of_the_lowest_empty_state_percent": {"Se 4p": 34, "Sn 5s": 32, "Te 5p": 12, "Sn 5p": 6, "the rest": 16}}, "ground_state": {"method": "r²SCAN+rVV10", "program": "our DFT code", "energy_above_hull_meV_per_atom": 14, "magnetic_order": "none"}, "notes_on_the_results": {"notes": ["Part of Sn 5p lies far down, among the s bands, which pull its lower mark down to −11.9 eV, and can pull its centre too, which comes out at −4.39 eV, so neither is given as a value.", "The highest energy at which Cs 5p holds most of the states is −7.68 eV, and the next band begins 1.25 eV above that.", "The remaining notes are on the crystal's structure and ground state.", "The crystal lies 14 meV per atom above another structure of this formula, one from OQMD in space group C2/m too but with its atoms arranged differently."]}, "run_times": {"this_property": ["Our DFT code, r²SCAN+rVV10 single point with density of states (12 atoms, 4×4×4 k-mesh, 9×9×9 k-mesh for the density of states): 1.7 min on 16 vCPUs (Intel Xeon)."]}}